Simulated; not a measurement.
{"formula": "Y4MgCr3O12", "space_group": "P-1", "property": "electronic permittivity and Born charges", "method": {"name": "HSE06 perturbation theory, with the ions held, on the structure from r²SCAN+U (U = 1 eV on Cr), in its magnetic order", "program": "dft", "known_error": "In our tests of HSE06 on 15 magnetic insulators, beside four in which it gave no value or didn't finish, the electronic permittivity was typically 6% from the measured one, and no crystal's mean error was much over 10%, except in two compounds of Eu, whose values were 20 and 51% too high."}, "notes": ["The indices and the reflectance, at normal incidence, hold well below the gap and above the vibrations, and the polarisability is by Clausius and Mossotti's relation. A single permittivity is a mean over directions, and the single index and the reflectance follow from the mean electronic permittivity. The principal indices are listed lowest first, and the birefringence is their spread.", "Tensors have x along a and y in the plane of a and b, and a Born tensor is that of the atom at its site's listed position, with a row for each direction of the field. An element's sites are numbered in the structure's order.", "The structure's stability wasn't tested in HSE06.", "The remaining notes are on the crystal's structure and ground state.", "In our tests on oxides, the gap in r²SCAN with a U missed measured ones by 0.5 eV on average, and was about as often too wide as too narrow.", "r²SCAN+U can choose the wrong magnetic order, or give one to a crystal that really has none."], "caution": "Some of these results are doubtful; see the notes after them.", "values": {"electronic_permittivity": 4.57, "refractive_index": 2.14, "principal_refractive_indices": [2.086, 2.147, 2.18], "birefringence": 0.094, "reflectance_below_the_gap": 0.132, "electronic_polarisability_Å3_per_formula_unit": 28.5, "electronic_permittivity_tensor": [[4.62, 0.05, 0.1], [0.05, 4.7, 0.06], [0.1, 0.06, 4.39]], "born_charges_e": [{"site": "Y1", "mean": 3.82, "tensor": [[4.34, 0.38, 0.14], [0.14, 3.48, 0.09], [0.05, 0.2, 3.65]]}, {"site": "Y2", "mean": 3.87, "tensor": [[3.63, -0.07, 0.15], [-0.15, 4.34, -0.05], [-0.12, -0.13, 3.65]]}, {"site": "Mg", "mean": 2.44, "tensor": [[2.52, -0.27, -0.32], [0.15, 2.64, -0.11], [0.24, -0.09, 2.15]]}, {"site": "Cr1", "mean": 3.18, "tensor": [[3.3, -0.25, 0.12], [-0.02, 3.38, 0.21], [-0.02, 0.07, 2.86]]}, {"site": "Cr2", "mean": 4.8, "tensor": [[4.86, 0.02, 0.46], [0.34, 5.16, 0.09], [0.55, 0.08, 4.38]]}, {"site": "Cr3", "mean": 3.35, "tensor": [[3.19, 0.18, -0.2], [-0.06, 3.44, 0.07], [0.21, 0.17, 3.43]]}, {"site": "O1", "mean": -2.38, "tensor": [[-2.53, -0.35, 0.3], [-0.45, -2.19, -0.18], [0.22, -0.11, -2.41]]}, {"site": "O2", "mean": -2.38, "tensor": [[-2.56, 0.57, -0.2], [0.59, -2.73, 0.19], [-0.06, 0.12, -1.85]]}, {"site": "O3", "mean": -2.5, "tensor": [[-3.04, 0.38, -0.23], [0.43, -2.39, 0.12], [-0.36, 0.06, -2.05]]}, {"site": "O4", "mean": -2.39, "tensor": [[-2.51, -0.59, 0.01], [-0.58, -2.78, 0.09], [0.04, 0.14, -1.89]]}, {"site": "O5", "mean": -2.53, "tensor": [[-2.21, -0.45, -0.33], [-0.48, -3.3, -0.46], [-0.42, -0.45, -2.08]]}, {"site": "O6", "mean": -2.41, "tensor": [[-2.06, 0.28, 0.13], [0.29, -1.74, 0.07], [0.14, 0.06, -3.43]]}]}, "structure": {"cell": {"a": 5.24, "b": 5.526, "c": 7.577, "alpha": 90.12, "beta": 90.12, "gamma": 90.16}, "sites": [["Y", "2i", 0.0182, 0.43, 0.749], ["Y", "2i", 0.4871, 0.9353, 0.7478], ["Mg", "1a", 0, 0, 0], ["Cr", "1b", 0, 0, 0.5], ["Cr", "1e", 0.5, 0.5, 0], ["Cr", "1h", 0.5, 0.5, 0.5], ["O", "2i", 0.1045, 0.9627, 0.253], ["O", "2i", 0.1939, 0.6968, 0.5553], ["O", "2i", 0.2066, 0.6843, 0.9479], ["O", "2i", 0.3083, 0.1983, 0.5537], ["O", "2i", 0.3197, 0.209, 0.9453], ["O", "2i", 0.3925, 0.4625, 0.2487]], "relaxed_in": "r²SCAN+U (U = 1 eV on Cr)", "starting_structure": "a guess, made by putting other elements into another crystal's structure, and relaxing or resizing it with learned potentials"}, "ground_state": {"method": "r²SCAN+U", "program": "dft", "energy_above_hull_meV_per_atom": 5, "magnetic_order": "ferrimagnetic"}, "notes_on_the_results": {"notes": ["Where the gap without exact exchange is narrow or closed, as it is here, HSE06's electronic permittivity can be far off."]}, "run_times": {"this_property": ["HSE06 single point (20 atoms, 36 k-points, spin-polarised): 9.2 min on 16 vCPUs (AMD EPYC).", "HSE06 DFPT permittivity and Born charges with their ground state (20 atoms, 36 k-points, further k-points of its own for the field's response, spin-polarised): 5.7 min on 32 vCPUs (AMD EPYC).", "Together these used 5.5 vCPU-hours."]}}